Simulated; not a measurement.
{"material": "amorphous Si₆₂Y₃₈ oxide", "nominal_atomic_percent": {"O": 64.41, "Si": 22.06, "Y": 13.52}, "how_its_cells_were_made": "The learned potential PET-MAD-S 1.6 cooled 6 melts of about 103 atoms (starting temperature 3700 to 4300 K) at 80 to 94 K/ps, with its pressure corrected to DFT's, to 45% of their starting temperature, and then to 300 K in a few ps. VASP, in r²SCAN+rVV10 without spin, then relaxed each glass's atoms and volume at 0 K. Springs kept the hot anions from pairing. So fast a quench leaves more disorder than a real glass has, and the composition may really crystallise or unmix.", "cell": "Number 6 of 6. One cell's values scatter about the glass's.", "atoms_in_the_cell": {"O": 67, "Si": 23, "Y": 14}, "structure": {"method": "A learned potential's quench, last relaxed in r²SCAN+rVV10 by our DFT code.", "cubic_cell_side_angstrom": 11.134, "positions_angstrom": {"O": [[4.92, 2.36, 5.1], [2.23, 3.6, 4.44], [10.66, 4.64, 3.99], [1.9, 5.82, 6.69], [4.25, 6.04, 5.44], [2.37, 1.27, 0.88], [8.19, 7.06, 1.09], [5.57, 8.76, 6.11], [8.3, 7.68, 5.85], [10.07, 8.48, 10.19], [6.56, 5.04, 1.58], [0.62, 10.97, 10.89], [4.53, 8.3, 9.2], [4.23, 0.29, 2.4], [3.21, 8.92, 2.42], [2.12, 6.75, 4.19], [4.88, 4.11, 10.86], [3.7, 10.42, 4.75], [0.22, 0.17, 5.58], [4.84, 3.02, 2.11], [9.59, 9.55, 6.75], [9.76, 0.79, 7.45], [10.51, 2.28, 0.34], [10.15, 5.84, 10.15], [4.33, 5.72, 8.81], [8.23, 5.62, 3.47], [9.58, 4.61, 1.46], [6.62, 2.3, 7.28], [0.82, 7.26, 8.74], [6.18, 9.31, 1.12], [7.23, 4.24, 8.77], [2.81, 8.18, 6.5], [3.06, 1.19, 6.98], [10.58, 5.34, 7.52], [4.06, 5.43, 2.13], [8.68, 1.19, 1.77], [10.12, 8.88, 4.26], [0.34, 2.26, 3.58], [8.75, 3.0, 3.47], [7.58, 1.7, 5.01], [9.08, 0.23, 3.92], [6.5, 1.27, 2.87], [6.39, 7.36, 3.07], [10.75, 3.26, 9.09], [6.49, 7.12, 7.84], [4.06, 3.1, 8.72], [10.35, 10.07, 1.88], [6.78, 4.6, 6.03], [11.04, 7.48, 6.22], [2.18, 1.34, 9.41], [3.02, 10.17, 10.33], [0.34, 2.93, 6.51], [6.29, 6.57, 10.38], [1.32, 4.48, 2.09], [1.82, 11.11, 3.33], [7.87, 3.0, 11.03], [9.01, 3.45, 6.95], [5.91, 0.06, 6.12], [0.96, 6.98, 0.29], [0.69, 10.35, 8.06], [7.17, 9.68, 9.55], [5.96, 9.83, 3.81], [8.13, 9.29, 2.62], [8.85, 0.61, 10.42], [5.61, 1.13, 0.33], [4.8, 0.69, 8.95], [2.3, 4.56, 10.21]], "Si": [[2.16, 0.34, 10.75], [3.5, 1.54, 8.45], [5.44, 6.93, 9.09], [0.9, 3.82, 3.5], [10.56, 3.74, 7.57], [3.22, 10.35, 3.12], [8.03, 1.49, 3.29], [9.34, 4.47, 3.02], [6.54, 8.96, 2.62], [5.04, 4.46, 1.31], [7.42, 3.79, 7.24], [6.17, 1.66, 5.81], [5.2, 10.02, 5.22], [5.25, 1.39, 1.87], [9.76, 8.28, 5.7], [11.02, 7.21, 10.22], [0.55, 6.46, 7.29], [10.74, 10.73, 6.95], [7.4, 6.33, 2.25], [3.75, 4.45, 9.62], [9.49, 9.93, 3.21], [8.92, 1.86, 0.34], [2.78, 6.8, 5.66]], "Y": [[9.88, 1.94, 5.39], [5.21, 10.09, 10.47], [6.2, 2.35, 9.66], [10.82, 1.07, 9.38], [2.44, 8.93, 8.45], [0.42, 0.78, 1.83], [7.3, 9.18, 7.53], [4.22, 4.2, 4.24], [2.05, 1.33, 5.14], [0.35, 4.34, 0.06], [2.31, 6.91, 2.1], [8.58, 9.44, 0.18], [6.38, 6.67, 5.67], [8.06, 5.31, 10.68]]}}, "density": {"method": "The volume that VASP's r²SCAN+rVV10 gave after the learned potential's quench.", "known_error": "It was 4% from the measured density (root mean square) in 45 oxide glasses and dense films.", "g_per_cm3": 3.56}, "thermal_conductivity": {"method": "Calculated by the harmonic theory of Allen and Feldman, in r²SCAN+rVV10 without spin, by our plane-wave PAW DFT code. That relaxed the cell's atoms again at its volume, to 0.003 eV/Å, and found its force constants by perturbation theory, at 500 eV and Γ. They were interpolated to 4×4×4 wavevectors, with the long-ranged forces of the Born charges. A mode's diffusivity sums its couplings to the others by the heat flux, and we gave that sum's delta function a Gaussian's standard deviation of 1.3 meV, which is four spacings of the lower half of the modes. The modes have Bose–Einstein statistics, and the structure is frozen at every temperature. Anharmonicity, the long free paths of sound waves, any electrons' heat and a film's interfaces are left out.", "known_error": "It usually reads low, and it failed its check on films. For about 55 bulk oxide glasses at room temperature, it gave a median 0.8 of the measured value, and 0.65 to 1.1 for eight in ten. About a quarter of those were measured as diffusivities, which we multiplied by our own heat capacities. For 19 oxide and nitride films the median was 0.8 too, but that range was 0.5 to 1.6, and it predicted the changes between one laboratory's films no better than assuming none. In–Zn and In–Ga–Zn oxides read 0.45 to 0.75, and no oxide of Hf or Zr could be checked. Other temperatures are nearly unchecked, and the cold values can be much lower still, as Si₃N₄'s was at 100 K.", "cautions": ["Some of these results are doubtful; see the notes after them."], "at_300_k_w_per_m_k": 0.763, "along_x_y_and_z_at_300_k_w_per_m_k": [0.785, 0.765, 0.741], "by_temperature_w_per_m_k": {"100 K": 0.419, "150 K": 0.558, "200 K": 0.651, "250 K": 0.716, "300 K": 0.763, "400 K": 0.828, "500 K": 0.868, "600 K": 0.894}, "notes_on_the_results": {"cautions": ["In this cell, some interpolated modes away from Γ are imaginary, and are left out."]}}, "dielectric_response": {"method": "Perturbation theory in r²SCAN+rVV10 by our DFT code, on a shifted 2×2×2 mesh, with the ions' part from the harmonic modes at Γ. One soft mode can dominate that part in a cell.", "known_error": "These weren't themselves checked against measurements. In 356 oxide cells both constants were a median 2% above those of a method in VASP, whose static constant erred by about 25% against measured oxides. That one was 1.6 to 1.8 times too high for five of nine films with much La or Zr, and only 0.4 to 0.6 of the four highest measured constants, those of Nb₂O₅, SrTa₂O₆, LaLuO₃ and a bismuth borate.", "electronic_dielectric_constant": 2.89, "static_dielectric_constant": 9.24, "mean_born_charges_e": {"O": -1.89, "Si": 3.28, "Y": 3.65}}, "run_times": ["r²SCAN+rVV10 relaxation, perturbation theory with a field and Allen–Feldman sums in our DFT code (104 atoms): 486 s on 16 vCPUs (AMD EPYC)."]}